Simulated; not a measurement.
{"material": "amorphous Zr₉₁Y₉ oxide", "nominal_atomic_percent": {"O": 66.16, "Y": 3.05, "Zr": 30.8}, "how_its_cells_were_made": "The learned potential PET-MAD-S 1.6 cooled 6 melts of about 100 atoms (starting temperature 3700 to 4200 K) at 80 to 92 K/ps, with its pressure corrected to DFT's, to 45% of their starting temperature, and then to 300 K in a few ps. VASP, in r²SCAN+rVV10 without spin, then relaxed each glass's atoms and volume at 0 K. Springs kept the hot anions from pairing. So fast a quench leaves more disorder than a real glass has, and the composition may really crystallise or unmix.", "cell": "Number 1 of 6. One cell's values scatter about the glass's.", "atoms_in_the_cell": {"O": 68, "Y": 4, "Zr": 31}, "structure": {"method": "A learned potential's quench, last relaxed in r²SCAN+rVV10 by our DFT code.", "cubic_cell_side_angstrom": 11.01, "positions_angstrom": {"O": [[9.73, 9.63, 5.88], [4.34, 6.09, 7.28], [5.48, 5.36, 10.9], [6.79, 9.93, 10.8], [4.86, 2.06, 1.21], [7.85, 3.98, 9.32], [2.32, 2.8, 2.31], [2.31, 10.75, 9.31], [2.64, 8.74, 4.92], [10.43, 2.63, 3.51], [4.45, 4.9, 2.31], [2.36, 2.16, 7.91], [9.3, 8.74, 0.45], [1.16, 8.52, 10.88], [10.59, 1.96, 0.81], [9.94, 5.15, 3.25], [10.8, 4.91, 8.41], [0.19, 7.57, 5.32], [6.04, 7.73, 9.28], [5.72, 8.86, 2.29], [6.99, 0.24, 2.12], [3.79, 4.2, 9.09], [8.47, 3.46, 6.77], [8.65, 1.46, 8.93], [0.09, 2.51, 9.34], [1.36, 10.98, 1.06], [8.61, 7.96, 3.17], [4.86, 8.3, 6.12], [7.22, 7.48, 0.76], [2.0, 4.48, 7.27], [8.07, 9.43, 8.16], [2.6, 2.05, 10.51], [0.26, 7.33, 1.97], [1.91, 4.8, 10.98], [2.83, 3.01, 5.31], [4.79, 4.72, 5.1], [1.22, 7.15, 7.89], [9.47, 10.44, 2.32], [4.8, 2.56, 3.77], [7.06, 6.2, 7.56], [7.87, 2.16, 0.55], [7.3, 8.21, 5.81], [7.44, 0.57, 6.79], [7.38, 5.25, 4.85], [9.48, 5.99, 6.17], [7.78, 2.86, 3.81], [4.71, 1.77, 6.88], [10.72, 10.45, 9.19], [4.16, 7.57, 0.29], [2.3, 6.12, 5.3], [7.07, 5.31, 2.15], [8.94, 6.63, 9.58], [3.7, 10.89, 3.15], [5.37, 10.54, 5.11], [10.81, 0.8, 6.49], [5.71, 1.8, 9.48], [1.62, 5.29, 2.82], [4.3, 10.9, 0.0], [5.0, 10.32, 8.28], [0.07, 3.89, 5.68], [3.14, 7.67, 2.64], [10.0, 4.49, 0.63], [3.27, 8.3, 8.79], [5.86, 4.0, 7.62], [2.03, 0.69, 5.21], [0.69, 9.38, 3.45], [1.69, 9.5, 7.01], [5.41, 7.01, 3.88]], "Y": [[4.0, 3.82, 0.31], [9.04, 6.32, 1.54], [8.87, 1.46, 2.42], [2.15, 6.82, 0.76]], "Zr": [[7.68, 9.36, 1.82], [3.14, 4.26, 3.71], [1.55, 3.94, 9.17], [0.87, 0.89, 10.29], [3.16, 0.92, 1.56], [3.96, 3.86, 6.93], [0.24, 3.77, 2.12], [0.76, 10.05, 5.38], [5.95, 6.44, 5.81], [9.18, 4.03, 4.8], [7.08, 2.38, 7.84], [9.12, 7.85, 5.09], [1.48, 7.34, 3.72], [5.56, 6.75, 1.71], [0.54, 5.78, 6.54], [6.25, 0.88, 0.33], [8.79, 5.27, 8.05], [6.26, 4.14, 3.55], [9.3, 11.0, 7.66], [7.97, 8.29, 9.87], [3.9, 1.02, 8.82], [0.0, 9.36, 1.54], [1.27, 8.98, 8.95], [6.34, 9.79, 6.81], [1.14, 2.28, 6.28], [4.69, 9.04, 10.06], [4.09, 1.12, 4.88], [2.99, 7.74, 6.76], [4.5, 8.91, 3.92], [9.29, 2.96, 10.42], [5.57, 5.62, 8.95]]}}, "density": {"method": "The volume that VASP's r²SCAN+rVV10 gave after the learned potential's quench.", "known_error": "It was 4% from the measured density (root mean square) in 45 oxide glasses and dense films.", "g_per_cm3": 5.31}, "thermal_conductivity": {"method": "Calculated by the harmonic theory of Allen and Feldman, in r²SCAN+rVV10 without spin, by our plane-wave PAW DFT code. That relaxed the cell's atoms again at its volume, to 0.003 eV/Å, and found its force constants by perturbation theory, at 500 eV and Γ. They were interpolated to 4×4×4 wavevectors, with the long-ranged forces of the Born charges. A mode's diffusivity sums its couplings to the others by the heat flux, and we gave that sum's delta function a Gaussian's standard deviation of 1.1 meV, which is four spacings of the lower half of the modes. The modes have Bose–Einstein statistics, and the structure is frozen at every temperature. Anharmonicity, the long free paths of sound waves, any electrons' heat and a film's interfaces are left out.", "known_error": "It usually reads low, and it failed its check on films. For about 55 bulk oxide glasses at room temperature, it gave a median 0.8 of the measured value, and 0.65 to 1.1 for eight in ten. About a quarter of those were measured as diffusivities, which we multiplied by our own heat capacities. For 19 oxide and nitride films the median was 0.8 too, but that range was 0.5 to 1.6, and it predicted the changes between one laboratory's films no better than assuming none. In–Zn and In–Ga–Zn oxides read 0.45 to 0.75, and no oxide of Hf or Zr could be checked. Other temperatures are nearly unchecked, and the cold values can be much lower still, as Si₃N₄'s was at 100 K.", "at_300_k_w_per_m_k": 1.04, "along_x_y_and_z_at_300_k_w_per_m_k": [1.08, 1.03, 0.997], "by_temperature_w_per_m_k": {"100 K": 0.495, "150 K": 0.71, "200 K": 0.86, "250 K": 0.964, "300 K": 1.04, "400 K": 1.12, "500 K": 1.17, "600 K": 1.2}}, "dielectric_response": {"method": "Perturbation theory in r²SCAN+rVV10 by our DFT code, on a shifted 2×2×2 mesh, with the ions' part from the harmonic modes at Γ. One soft mode can dominate that part in a cell.", "known_error": "These weren't themselves checked against measurements. In 356 oxide cells both constants were a median 2% above those of a method in VASP, whose static constant erred by about 25% against measured oxides. That one was 1.6 to 1.8 times too high for five of nine films with much La or Zr, and only 0.4 to 0.6 of the four highest measured constants, those of Nb₂O₅, SrTa₂O₆, LaLuO₃ and a bismuth borate.", "electronic_dielectric_constant": 4.53, "static_dielectric_constant": 21.8, "mean_born_charges_e": {"O": -2.57, "Y": 3.9, "Zr": 5.14}}, "run_times": ["r²SCAN+rVV10 relaxation, perturbation theory with a field and Allen–Feldman sums in our DFT code (103 atoms): 700 s on 16 vCPUs (AMD EPYC)."]}